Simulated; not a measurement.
{"formula": "AgMg2InS4", "space_group": "I-42m", "property": "point defect", "of": {"defect": "Zn on In's site"}, "method": {"name": "HSE06 supercell at one k-point, with the atoms held where r²SCAN left them after a search in PBEsol, and corrected for its size", "program": "VASP 6.6.1, with our DFT code for the band gap and the permittivities, and pydefect 0.10.1 for the correction", "known_error": "Only two deep acceptors' levels were checked, which were 0.06 and 0.13 eV deeper than measured."}, "notes": ["Charges from +1 to −1 were calculated, in a supercell of 48 atoms whose images lie 10.8 Å apart. There, at one mean-value k-point, away from Γ, VASP relaxed ten defect structures with PBEsol, and then, with r²SCAN, the best at each charge that the defect held. A relaxation stops, often at its first step in the second functional, once it is predicted to gain under 4 meV more in the first or 8 meV in the second, and that gain is counted. One that runs out of steps may have up to 50 meV left. The size correction (after Kumagai and Oba) uses a static permittivity of 7.4 to 7.6 by axis.", "This Zn has no valence electron left to give once the defect's charge is −1, so at +1 the further holes are on the host's atoms. Only the nearest neighbours are listed, so longer bonds may be left out.", "The remaining notes are on the crystal's structure and ground state.", "r²SCAN puts Cu's and Ag's filled d levels too high, so such a compound's gap is typically 0.6 to 1.1 eV too narrow, and can close."], "caution": "Some of these results are doubtful; see the notes after them.", "structure": {"cell": {"a": 5.797, "c": 11.238}, "sites": [["Ag", "2a", 0, 0, 0], ["Mg", "4d", 0, 0.5, 0.25], ["In", "2b", 0, 0, 0.5], ["S", "8i", 0.2429, 0.2429, 0.3698]], "relaxed_in": "r²SCAN", "starting_structure": "a calculated one from the Alexandria database"}, "values": {"host_band_gap_eV": 2.82, "stable_charges": null, "transition_levels": [{"charges": "+1/-1", "above_valence_band_eV": null, "below_conduction_band_eV": null}]}, "ground_state": {"method": "r²SCAN", "program": "our DFT code", "energy_above_hull_meV_per_atom": 15, "magnetic_order": "none"}, "notes_on_the_results": {"notes": ["VASP then ran HSE06 on two of the defect's structures and on the perfect cell, with the atoms held. Those are the states that were stable in r²SCAN or might become so, and the hybrid hasn't tested any other charge. The valence-band top is the perfect cell's highest level, moved by r²SCAN's step from its k-point to the true top, and the gap of 2.8 eV is HSE06's by our DFT code.", "As the Fermi level rises through the gap, the defect's charge seems to go from +1 to −1. (+1/−1) isn't settled: at a charge of 0, the search for a trapped hole found only one that has at most a quarter of its orbital on any one atom, and whose depth this method can't give. Such a carrier can still be a small polaron that one atom shares with its neighbours. By r²SCAN or r²SCAN+rVV10, with the self-interaction taken out, most that we examined had over two thirds of their orbital on seven atoms. Whatever that state's energy, the charges +1 and −1 cross 0.71 eV above the valence-band top and 2.11 eV below the conduction-band bottom, so the acceptor level is at least that deep. The charge of +1 may not be stable at all, since the state at a charge of 0 may lie lower.", "Counting from the valence-band top, the study from r²SCAN's energies, in the same gap, has (+1/−1) unsettled at 0.58 eV.", "At a charge of −1, it has 4 S at 2.35 Å, where In had 4 S at 2.47 Å. At a charge of +1, it has 4 S at 2.22 to 2.51 Å, where In had 4 S at 2.47 Å, and lies 0.6 Å off the site, and 2 S atoms have moved 0.9 to 1.0 Å off their sites, and two S have formed a bond of 2.12 Å.", "HSE06 often makes so wide a gap too narrow, by a few tenths of an eV or, in the widest, by over 2 eV, so levels may lie further from one edge or both than is given, and one just inside the true gap may be missed."]}, "run_times": {"this_property": ["Our DFT code, r²SCAN single point (8 atoms, 75 k-points): 7 s on 4 vCPUs (AMD EPYC).", "Our DFT code, HSE06 single point (8 atoms, 75 k-points): 27 s on 16 vCPUs (AMD EPYC).", "Our DFT code, r²SCAN single point with band energies (8 atoms, 5×5×5 k-mesh, bands at 4 k-points): 8 s on 4 vCPUs (AMD EPYC).", "Our DFT code, r²SCAN DFPT Γ-point phonons, permittivity and Born charges with their ground state (8 atoms, 75 k-points, further k-points of its own for the field's response): 19 s on 16 vCPUs (AMD EPYC).", "pydefect, finite-size charge corrections, 17 runs: 2 to 3 s each on 4 vCPUs (AMD EPYC), summing to 42 s.", "Its runs, timed or not, include those on the perfect crystal, and the semilocal search for the defect's structures."]}}